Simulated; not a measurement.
{"formula": "Ba2Pt2Cu", "space_group": "Immm", "property": "orbital make-up of the electronic states", "method": {"name": "r²SCAN, with Löwdin's projections of the states", "program": "our DFT code", "known_error": "In our tests on 61 crystals, our DFT code and VASP agreed within 0.05 eV on a centre and 1 point on a share nine times in ten, but another choice of orbitals often changes a share by 10 to 60% of itself, and typically moves a centre by 0.1 eV, or by 0.3 for an early metal's d and 0.7 for a metal's p."}, "notes": ["Our DFT code projects the states on free atoms' orbitals, made orthogonal by Löwdin's method, and our own script averages over energy, so counts and shares are approximate.", "A shell's centre is the mean energy of the middle 80% of its filled states, over all its element's atoms, and its marks are the means around their 10% and 90% points. Its count includes its share of the bonds, so a formally empty shell has one too.", "Energies are from the Fermi level, and states are counted down to −12 eV, or −17 for Ba 5p. A shell may have gaps between its marks, so its centre is a mean and needn't be a level. Weight in a distant band can pull a mark far out, and the centre too.", "Densities of states are of both spins, and are converged to about 5%, except beside narrow peaks and in dips. Those at the Fermi level are averaged over about 0.1 eV, so beside a steep edge they take in its tail.", "The rest of the states lies in shells that aren't named, such as most elements' outer s, or in no orbital, as between the atoms. Most metals' empty p shells aren't projected on, so their neighbours' counts and shares take in part of that weight.", "The empty d shell of Ba is projected on for the shares, and not for the counts.", "The d shell of Ba is wide enough to take in part of the neighbours' states, so its weight at the Fermi level can be too high.", "These states are calculated without spin–orbit coupling, which would split Ba 5p and Pt 5d."], "structure": {"cell": {"a": 4.566, "b": 5.684, "c": 9.673}, "sites": [["Ba", "4i", 0, 0, 0.3112], ["Pt", "4g", 0, 0.239, 0], ["Cu", "2b", 0, 0.5, 0.5]], "relaxed_in": "r²SCAN", "starting_structure": "a calculated one from the Alexandria database"}, "values": {"filled_shells": {"Ba 5p": {"electrons_per_atom": 6.0, "centre_eV": -13.93, "lower_mark_eV": -14.4, "upper_mark_eV": -13.3}, "Pt 5d": {"electrons_per_atom": 9.4, "centre_eV": -2.96, "lower_mark_eV": -4.2, "upper_mark_eV": -1.6}, "Cu 3d": {"electrons_per_atom": 9.8, "centre_eV": -2.63, "lower_mark_eV": -3.8, "upper_mark_eV": -1.7}}, "states_at_the_fermi_level_per_eV_per_atom": 0.33, "mean_states_per_eV_per_atom_in_ranges_from_the_fermi_level": {"−1.5 to 0 eV": 0.48, "−0.3 to 0 eV": 0.31, "0 to 0.3 eV": 0.38, "0 to 1.5 eV": 0.65}, "shares_at_the_fermi_level_percent": {"Ba 5d": 38, "Pt 5d": 19, "Cu 3d": 5, "the rest": 39}, "states_at_the_fermi_level_per_eV_per_atom_of_its_element": {"Ba 5d": 0.31, "Pt 5d": 0.15, "Cu 3d": 0.075}}, "ground_state": {"method": "r²SCAN", "program": "our DFT code", "energy_above_hull_meV_per_atom": 68, "magnetic_order": "none"}, "notes_on_the_results": {"notes": ["Within 1.5 eV of the Fermi level the density of states, per eV and atom and averaged over about 0.1 eV, is highest (1.02) at the lower end of that range. Within 1.5 eV of the Fermi level it is lowest (0.29) at −0.30 eV."]}, "run_times": {"this_property": ["Our DFT code, r²SCAN single point with density of states, 2 runs (5 atoms, 9×9×9 k-mesh, 16×16×16 k-mesh for the density of states): 22 to 26 s each on 16 vCPUs (AMD EPYC).", "Of these, the runs added for the analysis of the shells (methods run: r²SCAN) used 6.9 vCPU-minutes.", "Of these, the runs added for the analysis of the Fermi level (methods run: r²SCAN) used 5.9 vCPU-minutes.", "A calculation may also rest on runs that weren't added for it."]}}